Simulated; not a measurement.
{"formula": "Cs2MnF5", "space_group": "P4/mmm", "property": "magnetocrystalline anisotropy and orbital moments", "method": {"name": "r²SCAN with spin–orbit coupling, in the projected form, by second variation", "program": "dft", "known_error": "Our tests hardly cover such a crystal, and so don't give its error. r²SCAN has no unique form for spins that can tilt. On 60 random magnets with small cells, in the DFT code but with older PAW data and coarser k-meshes, the spin–orbit part in its multicollinear form, which we trust less, differed from the projected form's by a median of 21%, and had the other sign for 6. In the projected form, second variation came within 10% of self-consistent runs for 56 of the 58 of those that had both."}, "notes": ["Spin–orbit coupling is added to the collinear state by second variation. In r²SCAN the spin moments within atomic spheres are Mn ±3.25 μB. This calculation leaves out the U, so its moments and gap differ from the ground state's. Without spin–orbit coupling, and on a rough k-mesh, the gap is about 1.8 eV.", "None of the insulators with first-row d³ or high-spin d⁵ ions that we set against measurement had a measured anisotropy over 0.3 meV per magnetic atom. Where the calculated one was larger, PBE and r²SCAN have differed by as much as a factor of two or three.", "The anisotropy is for 0 K, and includes the dipolar energy. We haven't tested the orbital moments against measurements.", "The remaining notes are on the crystal's structure and ground state.", "In our tests on five chlorides and bromides, the gap in r²SCAN with a U was up to 1.5 eV too narrow. We have tested no fluoride, whose gap may be several eV too narrow.", "r²SCAN+U can choose the wrong magnetic order, or give one to a crystal that really has none."], "caution": "Some of these results are doubtful; see the notes after them.", "structure": {"cell": {"a": 6.382, "c": 4.268}, "sites": [["Cs", "2e", 0, 0.5, 0.5], ["Mn", "1a", 0, 0, 0], ["F", "1b", 0, 0, 0.5], ["F", "4j", 0.2068, 0.2068, 0]], "relaxed_in": "r²SCAN+U (U = 1.7 eV on Mn)", "starting_structure": "a calculated one from the Materials Project"}, "values": {"anisotropy_constant_MJ_per_m3": 0.61, "anisotropy_energy_meV_per_magnetic_atom": 0.66, "easy_axis": "c", "direction_is_clear_of_the_known_error": null, "orbital_moments_μB": {"spins along c": {"Mn": -0.025}, "spins along a": {"Mn": -0.003}}}, "ground_state": {"method": "r²SCAN+U", "program": "dft", "energy_above_hull_meV_per_atom": 0, "magnetic_order": "antiferromagnetic"}, "notes_on_the_results": {"notes": ["In the calculated order, spins are opposed in all of the Mn–Mn pairs at 4.27 Å. The real crystal's pattern can be another.", "These values may be far off, even in sign, since it is an insulator whose Mn has 4 of one spin's d orbitals, and none of the other's, over 80% full.", "The easy axis comes out as c. Spins at right angles to it, along a, cost 0.66 meV per magnetic atom more, so K = 0.61 MJ/m³.", "In meV per magnetic atom, the energy along a less that along c is made of +0.69 from spin–orbit coupling in second variation and −0.03 from the dipolar fields between the atoms (without a sample's shape). Half the change in each element's spin–orbit energy is Cs +0.00, Mn +0.74, F −0.05. That splits what two elements cause together equally between them, and would add up to the first part if second order were exact.", "Orbital moments are means over a site's atoms, projected on orthogonalised (Löwdin) atomic orbitals, in second variation, and positive where parallel to the atom's spin.", "The dipolar part is summed over the spin density of the run without spin–orbit coupling. It leaves out each atom's field on itself, taking an atom to be all the points that lie nearest to it. With touching spheres as the atoms, it would be −0.01 meV per magnetic atom, in place of −0.03.", "In its projected form, r²SCAN sees the spin density only along the direction that is being tested, so a tilt of the spins away from that direction has no exchange field.", "The finest k-mesh has 216 points, with a smearing of 0.05 eV. The directions are compared by their free energies at that smearing. The PAW data and the cutoff, of 627 eV, are the defaults of the DFT code.", "The remaining notes are on the crystal's structure and ground state.", "An estimate puts this formula's other structure higher. It rests on a stored DFT result in the DFT code's r²SCAN+U+rVV10, shifted by a fit to the scale of the DFT code's r²SCAN+U. Only the shift depends on a structure that a learned potential relaxed."]}, "run_times": {"this_property": ["r²SCAN single point (16 atoms, 3×3×3 k-mesh, spin-polarised): 12 s on 4 vCPUs (Intel Xeon).", "NumPy and SciPy, dipolar sum over the spin density: 11 s on 4 vCPUs (Intel Xeon).", "r²SCAN single point with force-theorem magnetic anisotropy, continued from the converged state (16 atoms, 3×3×3 k-mesh, 6×6×6 k-mesh for the non-self-consistent bands, spin-polarised): 90 s on 4 vCPUs (Intel Xeon).", "Together these used 7.5 vCPU-minutes."]}}